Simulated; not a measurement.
{"formula": "C18H24N2O4Pd", "space_group": "P-1", "property": "relaxed structure and formation energy", "method": {"name": "r²SCAN+rVV10", "program": "dft", "known_error": "On molecular and organic crystals with hydrogen in our tests, none with a Hubbard U, it put 14 formation energies 0.1 eV per atom below their measured enthalpies, and made volumes 5% too small, on average. Its competing phases and elements may have used any of our builds. Put on one zero, their energies agreed within 0.13 meV per atom in nine of ten, but about one magnetic run in fifty ended in another state."}, "notes": ["The hull is built from a list of measured and predicted phases of these elements, in the same method. Most of those were relaxed by a learned potential and then loosely by DFT, which in a few left the potential's cell as it was.", "In our tests the cohesive energies of 22 transition metals missed by 0.4 eV per atom on average, and a compound carries its elements' errors in proportion.", "The formation energy leaves out zero-point energy, which matters with so much hydrogen.", "The cohesive energy is relative to free atoms, and not to free molecules.", "An organic compound can lie far above the hull and still keep, since its bonds change only over high barriers.", "The groups are judged by their atoms' distances, and leave out bonds to metals.", "A label such as H1 counts that element's sites, in the structure's order.", "The formation energy is relative to N₂ molecules, H₂ molecules, fcc Pd (ferromagnetic in r²SCAN+rVV10, unlike the real metal; the moments lower that metal by about 10 meV per Pd atom), graphite and O₂ molecules.", "Our list of phases has no other structure of this formula, so none was compared.", "In a crystal of molecules, the gap in r²SCAN+rVV10 was typically 35 to 45% narrower than by G₀W₀ in our tests."], "structure": {"cell": {"a": 8.266, "b": 8.211, "c": 8.378, "alpha": 90.2, "beta": 119.18, "gamma": 116.24}, "sites": [["N", "2i", 0.2658, 0.1273, 0.2713], ["H", "2i", -0.0009, 0.2538, 0.2485], ["H", "2i", 0.071, 0.9625, 0.6928], ["H", "2i", 0.0731, 0.2534, 0.4875], ["H", "2i", 0.13, 0.5815, 0.9274], ["H", "2i", 0.1665, 0.5416, 0.7407], ["H", "2i", 0.218, 0.7593, 0.4846], ["H", "2i", 0.2189, 0.6014, 0.2294], ["H", "2i", 0.3293, 0.8909, 0.1076], ["H", "2i", 0.3863, 0.6315, 0.9781], ["H", "2i", 0.3866, 0.0964, 0.0298], ["H", "2i", 0.434, 0.366, 0.6971], ["H", "2i", 0.3989, 0.9352, 0.7996], ["Pd", "1a", 0, 0, 0], ["C", "2i", 0.0528, 0.1873, 0.361], ["C", "2i", 0.1676, 0.3386, 0.8995], ["C", "2i", 0.2126, 0.5357, 0.886], ["C", "2i", 0.2606, 0.2072, 0.4088], ["C", "2i", 0.3625, 0.7641, 0.5113], ["C", "2i", 0.3641, 0.6784, 0.3698], ["C", "2i", 0.4453, 0.3056, 0.5903], ["C", "2i", 0.4428, 0.0426, 0.153], ["C", "2i", 0.4496, 0.1384, 0.309], ["O", "2i", 0.0521, 0.2608, 0.9697], ["O", "2i", 0.2419, 0.2652, 0.8468]], "relaxed_in": "r²SCAN+rVV10", "before_relaxation": {"source": "a measured one from the Crystallography Open Database", "space_group": "P-1", "cell": {"a": 8.412, "b": 8.501, "c": 8.552, "alpha": 90.34, "beta": 118.5, "gamma": 116.53}, "sites": [["N", "2i", 0.2594, 0.1262, 0.2642], ["H", "2i", 0.0117, 0.2495, 0.254], ["H", "2i", 0.0566, 0.9344, 0.6911], ["H", "2i", 0.0704, 0.2528, 0.4581], ["H", "2i", 0.1229, 0.5422, 0.9093], ["H", "2i", 0.1691, 0.5187, 0.7562], ["H", "2i", 0.2568, 0.7666, 0.4962], ["H", "2i", 0.2651, 0.6318, 0.2669], ["H", "2i", 0.3345, 0.9147, 0.11], ["H", "2i", 0.3521, 0.6001, 0.9655], ["H", "2i", 0.4034, 0.0968, 0.0522], ["H", "2i", 0.4243, 0.3477, 0.6666], ["H", "2i", 0.4258, 0.9417, 0.8003], ["Pd", "1a", 0, 0, 0], ["C", "2i", 0.0517, 0.1919, 0.3506], ["C", "2i", 0.1615, 0.3234, 0.8944], ["C", "2i", 0.2054, 0.5134, 0.88], ["C", "2i", 0.2534, 0.2043, 0.3984], ["C", "2i", 0.3808, 0.774, 0.5215], ["C", "2i", 0.3856, 0.6935, 0.385], ["C", "2i", 0.43, 0.2949, 0.5752], ["C", "2i", 0.4377, 0.0428, 0.1529], ["C", "2i", 0.4394, 0.1343, 0.3038], ["O", "2i", 0.0526, 0.2499, 0.9651], ["O", "2i", 0.2318, 0.2523, 0.8413]]}}, "values": {"formation_energy_eV_per_atom": -0.258, "energy_above_hull_meV_per_atom": 131, "cohesive_energy_eV_per_atom": 4.75, "band_gap_eV": 2.83, "gap_is_direct": false, "least_direct_gap_eV": 2.86, "density_g_per_cm3": 1.7, "volume_Å3_per_atom": 8.73, "magnetic_order": "none", "covalent_groups_of_non_metals_per_formula_unit": {"C7H9N": 2, "C2H3O2": 2}, "dimensions_of_bonding": 0, "is_polar": false, "nearest_neighbours_Å": {"H–C": 1.08, "C–O": 1.24, "N–C": 1.35, "Pd–O": 2.03}, "neighbours": {"N": "2 C at 1.35 Å (121° apart) and 1 Pd at 2.04 Å", "H1, H2, H3, H4, H5, H6, H7, H8, H9, H10, H11 and H12": "1 C at 1.08 to 1.09 Å", "Pd": "2 O at 2.03 Å and 2 N at 2.04 Å [PdO₂N₂ square]", "C1, C3 and C8": "3 H at 1.09 Å and 1 C at 1.49 to 1.51 Å", "C2": "2 O at 1.24 and 1.29 Å (125° apart) and 1 C at 1.51 Å", "C4 and C9": "1 N at 1.35 Å and 2 C at 1.39 to 1.49 Å", "C5, C6 and C7": "1 H at 1.08 Å and 2 C at 1.38 to 1.39 Å (C–C–C 119 to 120°)", "O1": "1 C at 1.29 Å and 1 Pd at 2.03 Å (C–O–Pd 116°)", "O2": "1 C at 1.24 Å"}, "lowest_mixture_of_other_formulas": [{"formula": "C", "share_of_atoms": 0.316}, {"formula": "NH3·H2O", "space_group": "Pbca", "share_of_atoms": 0.286, "formation_energy_eV_per_atom": -0.675}, {"formula": "CH4", "space_group": "I-43m", "share_of_atoms": 0.255, "formation_energy_eV_per_atom": -0.258, "structure_is_from": "the Materials Project"}, {"formula": "H2O", "space_group": "R-3", "share_of_atoms": 0.122, "formation_energy_eV_per_atom": -1.067, "structure_is_from": "the Materials Project"}, {"formula": "Pd", "share_of_atoms": 0.02}], "energy_above_that_mixture_meV_per_atom": 131}, "measured": ["Measured at an unlisted temperature: a = 8.412 Å, b = 8.501 Å, c = 8.552 Å, α = 90.34°, β = 118.50° and γ = 116.53° (Journal of the American Chemical Society, 2010; COD 4102126). The relaxed volume is 7.4% smaller. In the measured cell, the relaxed fractional coordinates put every atom but H within 0.17 Å of its measured place, and every H within 0.34 Å. A measured place of H is often rough, above all where it was found with X-rays, which hardly see H and put it too near the atom that it is bonded to."], "notes_on_the_results": {"notes": ["DFT reaches this structure both by itself and after a learned potential has taken the relaxation's first steps. No distortion of lower symmetry was looked for, except any that an order of spins or orbitals brings, so the crystal may be unstable against one.", "Its volume ends 7% smaller than in the measured structure from which it began. The calculation leaves out thermal and zero-point expansion.", "The strongest bonds, judged by their lengths, form separate PdC₁₈O₄N₂H₂₄ groups, and the shortest contact between those is H–H at 2.18 Å. Between atoms other than H it is C–O at 3.25 Å.", "No moments survive from a start with parallel spins.", "The band gap is indirect, from the zone-boundary point k = (0, 0, 0.5) to the zone-boundary point k = (0.5, −0.5, 0). The least direct gap lies at the zone-boundary point k = (0, 0, 0.5). Here k is in the reciprocal axes of the conventional cell."]}, "run_times": {"relaxation_and_ground_state": ["The learned potential PET-MAD, first guess at the structure, which DFT may not use (49 atoms): 43 s on 4 vCPUs (AMD EPYC).", "r²SCAN+rVV10 single point, 2 runs (49 atoms, 3×3×3 k-mesh, spin-polarised): 11 to 15 s each on 16 vCPUs (AMD EPYC).", "r²SCAN+rVV10 relaxation, 4 runs (49 atoms): from 21 s (3×3×3 k-mesh, 6 steps) to 34 s (3×3×3 k-mesh, 13 steps) on 16 vCPUs (AMD EPYC), summing to 1.7 min.", "r²SCAN+rVV10 single point with band energies, 2 runs (49 atoms, 3×3×3 k-mesh): 12 s (bands at 46 k-points) and 19 s (bands at 119 k-points) on 16 vCPUs (AMD EPYC).", "Together these used 46 vCPU-minutes."]}}